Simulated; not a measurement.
{"formula": "BaNdGaO4", "space_group": "P2_12_12_1", "property": "point defect", "of": {"defect": "Ga vacancy"}, "method": {"name": "HSE06 supercell at one k-point, with the atoms held where r²SCAN left them after a search in PBEsol, and corrected for its size", "program": "VASP 6.6.1, with our DFT code for the band gap and the permittivities, and pydefect 0.10.1 for the correction", "known_error": "This sort of defect wasn't checked systematically, but donors' levels deeper than 0.1 eV were 0.3 eV from measured ones on average, and anion vacancies' 0.5 eV; it binds localised holes less deeply than our study in r²SCAN, by up to 2 eV in the widest gaps."}, "notes": ["Charges from +3 to −3 were calculated, in a supercell of 112 atoms whose images lie 12.2 Å apart. There, at one mean-value k-point, away from Γ, VASP relaxed 57 defect structures with PBEsol, and then, with r²SCAN, the best at each charge that the defect held. A relaxation stops, often at its first step in the second functional, once it is predicted to gain under 4 meV more in the first or 8 meV in the second, and that gain is counted. One that runs out of steps may have up to 50 meV left. The size correction (after Kumagai and Oba) uses a static permittivity of 17.2 to 19.2 by axis.", "Only the nearest neighbours are listed, so longer bonds may be left out.", "The remaining notes are on the crystal's structure and ground state.", "Nd is calculated as trivalent, with its 4f electrons held in the core, so their moment and levels are left out. Its PAW file is pslibrary's, regenerated with an added f projector that was set by agreement with VASP.", "The gap in r²SCAN is usually too narrow, but the 4f levels that are left out, above all Pr's and Tb's, can really lie inside a wide gap, and make the real one narrower still."], "caution": "Some of these results are doubtful; see the notes after them.", "values": {"host_band_gap_eV": 5.47, "stable_charges": null, "transition_levels": [{"charges": "+3/+1", "above_valence_band_eV": null, "below_conduction_band_eV": null}, {"charges": "+1/-1", "above_valence_band_eV": 1.71, "below_conduction_band_eV": 3.76}, {"charges": "-1/-3", "above_valence_band_eV": 1.79, "below_conduction_band_eV": 3.68}]}, "structure": {"cell": {"a": 5.861, "b": 7.113, "c": 9.942}, "sites": [["Ba", "4a", 0.0058, 0.0797, 0.4211], ["Nd", "4a", 0.0136, 0.2476, 0.7996], ["Ga", "4a", 0.0134, 0.5347, 0.4172], ["O", "4a", 0.0009, 0.9017, 0.9227], ["O", "4a", 0.1648, 0.7504, 0.4707], ["O", "4a", 0.2436, 0.4469, 0.3036], ["O", "4a", 0.2445, 0.9859, 0.183]], "relaxed_in": "r²SCAN", "starting_structure": "a measured one from the Crystallography Open Database"}, "ground_state": {"method": "r²SCAN", "program": "our DFT code", "energy_above_hull_meV_per_atom": 0, "magnetic_order_without_4f_moments": "none"}, "notes_on_the_results": {"notes": ["VASP then ran HSE06 on seven of the defect's structures and on the perfect cell, with the atoms held. Those are the states that were stable in r²SCAN or might become so, and the hybrid hasn't tested any other charge. The valence-band top is the perfect cell's highest level, moved by r²SCAN's step from its k-point to the true top, and the gap of 5.5 eV is HSE06's by our DFT code. The 4f electrons of Nd are held in the core, so any band edge, level or trapping that they would bring is left out.", "The study in r²SCAN has these doubts. At a charge of +3, but for the move of the valence-band top to HSE06's, holes are bound hardly more deeply than in the perfect crystal, if at all, and may lie on the host. So that charge isn't counted. By this method a hole also traps itself in the perfect crystal, by 0.59 eV, so no more than the rest of its depth binds it to the defect. Whether a charge more positive than +1 is stable isn't known, since that turns on an energy that this method can't give. The hybrid ran only on its structures, so a level beside a charge of +3 isn't settled here either.", "A hybrid can put a charge's structures and spins in another order than r²SCAN does, and tends to favour bonds between anions. So any other one that r²SCAN had relaxed was to be repeated too, if by r²SCAN's differences of energy it would come within 0.2 eV of being stable in HSE06, within 0.5 eV at a charge that HSE06 hadn't yet run, or within 0.8 eV where it has more such bonds than r²SCAN's choice. That added two runs, at a charge of +3 and +1. For the charge of +3, another structure lies 0.19 eV below the first one that HSE06 ran, and takes its place. r²SCAN had put it about as low as its own choice. For the charge of +1, another structure lies 0.08 eV below the first one that HSE06 ran, and takes its place. r²SCAN had put it 0.08 eV above its own choice. One further state at a charge of +2 was left out, since r²SCAN holds its carriers only loosely. It may be stable all the same.", "As the Fermi level rises through the gap, the defect's charge seems to go from +3 to +1, then −1, then −3. (+3/+1) isn't settled: at a charge of +2, its electron might trap itself in so polar a crystal, and no distortion that would trap it was calculated. Whatever that state's energy, the charges +3 and +1 cross 1.12 eV above the valence-band top and 4.36 eV below the conduction-band bottom. The charge of +1 may not be stable at all, since the state at a charge of +2 may lie lower. (+1/−1) lies 1.71 eV above the valence-band top and 3.76 eV below the conduction-band bottom. It takes more than one electron at once (negative U), and there the charge 0 lies 0.14 eV higher. (−1/−3) lies 1.79 eV above the valence-band top and 3.68 eV below the conduction-band bottom. It takes more than one electron at once (negative U), and there the charge −2 lies 0.19 eV higher.", "Counting from the valence-band top, the study from r²SCAN's energies, in the same gap, has (+3/+1) unsettled at 1.05 eV; (+1/0) at 1.64 eV; (0/−1) at 1.64 eV; (−1/−2) at 1.73 eV; (−2/−3) at 1.87 eV. That study's energy at a charge of −2 isn't plain r²SCAN's, whose self-interaction tends to spread a carrier. The trapped hole's energy is taken from its orbital, as calculated in the same structure without that carrier. Not all of that study's levels are settled.", "At a charge of −3, its 4 nearest O (at first 1.85 Å away) move by 0.1 to 0.5 Å outwards. At a charge of −1, one O atom nearby moves 1.0 Å, and then has 1 O at 1.50 Å, while 2 other O atoms move 0.7 to 0.8 Å. At a charge of +1, one O atom nearby moves 2.1 Å, into the empty site, and then has 2 O at 1.45 to 1.51 Å. At a charge of +3, one O atom nearby moves 1.4 Å, and then has 2 O at 1.41 to 1.59 Å, while one other O atom moves 1.3 Å towards the site, and 4 atoms have between them formed 2 O–O bonds of 1.38 to 1.41 Å.", "At a charge of +3, HSE06 leaves a force of 1.2 eV/Å, net of any in the perfect cell, on an atom, so that state might gain up to some tenths of an eV by relaxing. With self-interaction taken out, the study in r²SCAN traps a hole 1.87 eV from the valence-band top, at a charge of −2. Methods can differ by half an eV or more on such a carrier, even on one structure.", "At a charge of −3 at least one starting structure didn't settle, or rearranged the whole cell, and is left out. At a charge of −1 or above, the vacancy's holes can bond the anions around it in many ways. So further starting structures brought those anions together, or moved one towards the empty site. The most promising new structures, if any, were also relaxed in r²SCAN, and count where it finds them clearly lower. A still lower one isn't ruled out.", "HSE06 often makes so wide a gap too narrow, by a few tenths of an eV or, in the widest, by over 2 eV, so levels may lie further from one edge or both than is given, and one just inside the true gap may be missed."]}, "run_times": {"this_property": ["Our DFT code, r²SCAN single point (28 atoms, 24 k-points): 18 s on 4 vCPUs (AMD EPYC).", "Our DFT code, HSE06 single point with band energies (28 atoms, 18 k-points, bands at 2 k-points): 4.8 min on 16 vCPUs (Intel Xeon).", "Our DFT code, r²SCAN single point with band energies (28 atoms, 60 k-points, bands at 4 k-points): 39 s on 4 vCPUs (AMD EPYC).", "Our DFT code, r²SCAN DFPT Γ-point phonons, permittivity and Born charges with their ground state (28 atoms, 24 k-points, 96-point k-mesh for the field's response in a reduced basis): 17 min on 16 vCPUs (AMD EPYC).", "pydefect, finite-size charge corrections, 77 runs: 2 to 8 s each on 4 vCPUs, summing to 3.6 min.", "Its runs, timed or not, include those on the perfect crystal, and the semilocal search for the defect's structures."]}}